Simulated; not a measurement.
{"formula": "Ti2AuIn", "space_group": "P4/mmm", "property": "a calculation that gave no result", "of": {"calculation": "magnetocrystalline anisotropy", "settings": {"functional": "r2SCAN", "self-consistent": false}}, "method": {"name": "magnetocrystalline anisotropy, for the crystal as relaxed in r²SCAN", "program": "dft"}, "notes": ["The remaining notes are on the crystal's structure and ground state.", "r²SCAN can give a metal moments that are too large, or that the real one lacks, and can choose the wrong order."], "caution": "The crystal's structure or ground state is in some doubt; see the notes after the results.", "structure": {"cell": {"a": 2.954, "c": 8.297}, "sites": [["Ti", "2g", 0, 0, 0.2326], ["Au", "1c", 0.5, 0.5, 0], ["In", "1d", 0.5, 0.5, 0.5]], "relaxed_in": "r²SCAN", "starting_structure": "a calculated one from the Alexandria database"}, "ground_state": {"method": "r²SCAN", "program": "dft", "energy_above_hull_meV_per_atom": 36, "magnetic_order": "antiferromagnetic"}, "notes_on_the_results": {"notes": ["The anisotropy is not settled, since the spins' response to spin–orbit coupling could not be solved.", "The remaining notes are on the crystal's structure and ground state.", "The crystal lies 36 meV per atom above another structure of this formula, one from our own calculations in space group I4/mmm."]}, "run_times": {"this_calculation": ["r²SCAN single point with force-theorem magnetic anisotropy, stopped by an error (8 atoms, 507 k-points, spin-polarised): 46 s on 16 vCPUs (Intel Xeon)."]}}